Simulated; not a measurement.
{"formula": "Sn3O4", "space_group": "P2_1/c", "property": "point defect", "of": {"defect": "C on O's site", "site": ["O", "4e", 0.2313, 0.6802, 0.5028]}, "method": {"name": "HSE06 supercell at one k-point, with the atoms relaxed from where r²SCAN+rVV10 left them after a search in PBEsol, and corrected for its size, with r²SCAN+rVV10's changes of energy in a larger supercell of 112 atoms", "program": "VASP 6.6.1, with our DFT code for the band gap and the permittivities, and pydefect 0.10.1 for the correction", "known_error": "Only two deep acceptors' levels were checked, which were 0.06 and 0.13 eV deeper than measured; those tests had no larger supercell and no relaxation in the hybrid."}, "notes": ["Only the nearest neighbours are listed, so longer bonds may be left out. An element's sites are numbered in the order in which the structure lists them.", "The remaining notes are on the crystal's structure and ground state.", "The gap in r²SCAN+rVV10 is typically 20 to 30% too narrow, by our tests."], "caution": "Some of these results are doubtful; see the notes after them.", "values": {"host_band_gap_eV": 2.51, "stable_charges": null, "transition_levels": [{"charges": "+4/+2", "above_valence_band_eV": 0.32, "below_conduction_band_eV": 2.19}, {"charges": "+2/+1", "above_valence_band_eV": 0.5, "below_conduction_band_eV": 2.01}, {"charges": "+1/-1", "above_valence_band_eV": null, "below_conduction_band_eV": null}, {"charges": "-1/-2", "above_valence_band_eV": 2.11, "below_conduction_band_eV": 0.39}]}, "structure": {"cell": {"a": 8.142, "b": 4.843, "c": 5.751, "beta": 94.85}, "sites": [["Sn", "2a", 0, 0, 0], ["Sn", "4e", 0.3263, 0.0018, 0.7091], ["O", "4e", 0.0965, 0.1975, 0.7245], ["O", "4e", 0.2313, 0.6802, 0.5028]], "relaxed_in": "r²SCAN+rVV10", "starting_structure": "a calculated one from the Materials Cloud three-dimensional crystals database, as copied in the data set Massive Atomic Diversity"}, "ground_state": {"method": "r²SCAN+rVV10", "program": "our DFT code", "energy_above_hull_meV_per_atom": 25, "magnetic_order": "none"}, "notes_on_the_results": {"notes": ["Charges from +4 to −2 were calculated, in a supercell of 56 atoms whose images lie 9.7 Å apart. There, at one mean-value k-point, away from Γ, VASP relaxed 95 defect structures with PBEsol, and then, with r²SCAN+rVV10, the best at each charge that the defect held. A relaxation stops, often at its first step in the second functional, once it is predicted to gain under 4 meV more in the first or 8 meV in the second, and that gain is counted. One that runs out of steps may have up to 50 meV left. The size correction (after Kumagai and Oba) uses a static permittivity of 10.6 to 11.9 by axis. Each of two sites of O had its own search through the charges. The numbers here are for the site O2, on which the defect costs least in r²SCAN+rVV10, to within 0.05 eV, at a charge of +1.", "VASP then relaxed the perfect cell and eight of the defect's structures in HSE06, on the same lattice but without dispersion forces. The perfect cell's atoms moved by up to 0.02 Å, which gained 0.03 eV, and the defect's structures were given the same moves beforehand. The valence-band top is the perfect cell's highest level, moved by r²SCAN's step from its k-point to the true top. The gap of 2.51 eV is HSE06's by our DFT code on r²SCAN's structure, plus the 0.02 eV by which relaxing widened it at the cell's k-point. These values leave out spin–orbit coupling, which hardly changes the ground state's gap.", "The study in r²SCAN has these doubts. The closed shell at a charge of 0 came out unstable beside a stable open one, from whose structure it wasn't started. So a lower form or spin of it may have been missed, and its energy and levels aren't settled. That charge may be the lowest in mid-gap, so the energy there isn't settled. The hybrid started only from its structures, so a level beside a charge of 0 isn't settled here either.", "With r²SCAN+rVV10, VASP also relaxed the states that are stable or nearly so in a larger supercell, of 112 atoms whose images lie 12.7 Å apart, and corrected them likewise. That changed their energies by +0.21 eV at +4, +0.29 eV at +3, +0.18 eV at +2, +0.08 eV at +1, +0.04 eV at 0, +0.01 eV at −1 and 0.00 eV at −2. HSE06 wasn't run in that cell, and its energies at those charges are given the same changes. A still larger cell might move a level by up to as much again, either way.", "As the Fermi level rises through the gap, the defect's charge seems to go from +4 to +2, then +1, then −1, then −2. (+4/+2) lies 0.32 eV above the valence-band top and 2.19 eV below the conduction-band bottom. It takes more than one electron at once (negative U), and there the charge +3 lies 0.21 eV higher. (+2/+1) lies 0.50 eV above the valence-band top and 2.01 eV below the conduction-band bottom. (+1/−1) isn't settled, and came out 0.73 eV above the valence-band top and 1.78 eV below the conduction-band bottom. It takes more than one electron at once (negative U), and there the charge 0 lies 0.12 eV higher. (−1/−2) lies 2.11 eV above the valence-band top and 0.39 eV below the conduction-band bottom.", "Counting from the valence-band top, the study from r²SCAN+rVV10's energies, in HSE06's gap of 2.49 eV on r²SCAN's structure, has (+4/+2) at 0.29 eV; (+2/+1) at 0.29 eV; (+1/−1) at 0.64 eV; (−1/−2) at 2.12 eV. Not all of that study's levels are settled.", "At a charge of −2, it has 3 Sn at 2.07 to 2.11 Å, where O had 3 Sn at 2.06 to 2.10 Å, and lies 0.5 Å off the site. At a charge of −1, with one unpaired electron and 75% of the atoms' spin on one C, it has 3 Sn at 2.12 to 2.16 Å, where O had 3 Sn at 2.06 to 2.10 Å. At a charge of +1, with one unpaired electron and 68% of the atoms' spin on one C, one Sn and one O, it has 1 O at 1.37 Å and 3 Sn at 2.19 to 2.26 Å, where O had 3 Sn at 2.06 to 2.10 Å, and lies 0.6 Å off the site, and one O atom has moved 1.0 Å towards the defect's site. At a charge of +2, it has 1 O at 1.25 Å and 1 Sn at 2.16 Å, where O had 3 Sn at 2.06 to 2.10 Å (of which 2 Sn are now 2.51 Å away), and lies 0.8 Å off the site, and one O atom has moved 1.6 Å off its site. At a charge of +4, it has 1 O at 1.17 Å, where O had 3 Sn at 2.06 to 2.10 Å (of which 3 Sn are now 2.64 to 3.62 Å away), and lies 1.6 Å off the site, and one Sn atom has moved 1.2 Å away from the defect's site.", "The defect's own relaxation in HSE06 gained 0.04 eV at +4, 0.05 eV at +3, 0.03 eV at +2, 0.02 eV at +1, 0.02 eV at 0, 0.02 eV at −1 and 0.02 eV at −2.", "The following capture's numbers are only for information, and aren't settled, since one of its two states isn't counted as stable. At a charge of +1 the defect can capture an electron from the conduction-band bottom, which frees 1.66 eV. The atoms then move, by 2.2 amu^½ Å in mass-weighted distance, and give 0.54 eV to phonons, so the emission peaks at 1.12 eV. Of that relaxation, 0.17 eV is the correction for the cell's size, mostly for the ions' polarisation beyond it. The motion and its forces are only those within the cell. By the forces that set off that motion, the phonons' mean energy is 77 meV, and so the Huang–Rhys factor is 7.0. That makes the band 0.48 eV wide at half its height in the cold, and 0.50 eV at 300 K. The two states' parabolas cross 0.58 eV up, which is the classical barrier to capture without light. Any error in HSE06's gap passes into these energies. This capture is at the level (+1/0), 0.85 eV above the valence-band top and 1.66 eV below the conduction-band bottom. That isn't among the levels above, since the state at a charge of 0 misses being stable by 0.12 eV where it comes nearest. In that state, it has 1 O at 1.47 Å and 3 Sn at 2.18 Å, where O had 3 Sn at 2.06 to 2.10 Å, and lies 0.6 Å off the site, and one O atom has moved 1.0 Å towards the defect's site.", "The levels on the other site are only for information, and are from r²SCAN+rVV10's energies in the first supercell, counted from HSE06's valence-band top. On O1 it costs 0.16 eV more in mid-gap, and has (+4/+3) at 0.04 eV; (+3/+2) at 0.18 eV; (+2/−1) at 0.68 eV; (−1/−2) at 1.83 eV.", "HSE06 often makes so wide a gap too narrow, by a few tenths of an eV or, in the widest, by over 2 eV, so levels may lie further from one edge or both than is given, and one just inside the true gap may be missed."]}, "run_times": {"this_property": ["Our DFT code, r²SCAN single point, 2 runs (14 atoms): 6 s (48 k-points) and 15 s (160 k-points) on 4 vCPUs.", "Our DFT code, r²SCAN single point with band energies, 4 runs (14 atoms): from 7 s (48 k-points, bands at 24 k-points) to 20 s (48 k-points, bands at 97 k-points) on 4 vCPUs, summing to 46 s.", "Our DFT code, HSE06 single point with band energies (14 atoms, 48 k-points, bands at 7 k-points): 1.8 min on 16 vCPUs (AMD EPYC).", "Our DFT code, r²SCAN DFPT Γ-point phonons, permittivity and Born charges with their ground state (14 atoms, 72 k-points, further k-points of its own for the field's response): 45 s on 16 vCPUs (AMD EPYC).", "pydefect, finite-size charge corrections, 120 runs: 2 to 6 s each on 4 vCPUs (AMD EPYC), summing to 5.9 min.", "Its runs, timed or not, include those on the perfect crystal, and the semilocal search for the defect's structures."]}}